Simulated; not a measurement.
{"formula": "La2YbPdPt2Sn3", "space_group": "Amm2", "property": "Bader charges", "method": {"name": "r²SCAN, with Bader's analysis of the density", "program": "our DFT code", "known_error": "In our tests on over 100 crystals, our DFT code's and VASP's mean charges of an element differed by 0.01 e in the median, and by about 0.3 e at most, in perchlorates, where our DFT code's match a calculation with all the electrons."}, "notes": ["A Bader charge is not an oxidation state: in a salt it's usually smaller, and in an alloy it also counts how the atoms share the space.", "Our own script averages the atoms' charges, and gives any maximum of the density on a bond between two like atoms of a non-metal or metalloid to those atoms.", "Electrons between the atoms, as in an electride, count as an atom's unless the density has a maximum there.", "The values leave out spin–orbit coupling.", "The remaining notes are on the crystal's structure and ground state.", "r²SCAN binds trivalent Yb too weakly, by about 0.6 eV for each Yb atom beyond its usual error, and divalent YbCl₂ by 0.4, in our tests against measurement. It also puts Yb's filled 4f levels too high, which narrows the gap of a compound of divalent Yb or closes it."], "caution": "The crystal's structure or ground state is in some doubt; see the notes after the results.", "structure": {"cell": {"a": 4.17, "b": 13.179, "c": 7.594}, "sites": [["La", "4d", 0, 0.2085, 0], ["Yb", "2a", 0, 0, 0.3783], ["Pd", "2a", 0, 0, 0.7876], ["Pt", "4e", 0.5, 0.1647, 0.2901], ["Sn", "2b", 0.5, 0, 0.0456], ["Sn", "4e", 0.5, 0.1215, 0.6612]], "relaxed_in": "r²SCAN", "starting_structure": "a calculated one from the Open Quantum Materials Database"}, "values": {"mean_charges_e": {"La": 1.5, "Yb": 1.46, "Pd": -0.99, "Pt": -1.57, "Sn": -0.11}, "mean_basin_volumes_Å3": {"La": 21.2, "Yb": 16.4, "Pd": 21.5, "Pt": 27.7, "Sn": 24.3}}, "ground_state": {"method": "r²SCAN", "program": "our DFT code", "energy_above_hull_meV_per_atom": 5, "magnetic_order": "antiferromagnetic", "kind_of_order_is_decided_in_this_method": false}, "notes_on_the_results": {"notes": ["The remaining notes are on the crystal's structure and ground state.", "The magnetic order is undecided, since the lowest states are too close to rank with confidence. DFT often gives a metal weak moments that the real one lacks, so this one's may not be real.", "Spin–orbit coupling takes the ground state's density of states at the Fermi level from 0.69 to 0.90 per eV per atom. So large a change may come from a sharp peak, and is then unreliable.", "Spin–orbit coupling takes the ground state's largest spin moment from 0.29 to 0.20 μB."]}, "run_times": {"this_property": ["Our DFT code, r²SCAN single point with Bader charges (18 atoms, 240 k-points, spin-polarised): 32 min on 16 vCPUs (AMD EPYC)."]}}